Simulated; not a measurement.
{"formula": "AgAuIn2O4", "space_group": "P-6m2", "property": "point defect", "of": {"defect": "Ag vacancy"}, "method": {"name": "r²SCAN supercell at one k-point, searched from several starting structures in PBEsol, corrected for its size, and set against HSE06's band edges", "program": "VASP 6.6.1, with our DFT code for the band edges and the permittivity, and pydefect 0.10.1 for the correction", "known_error": "This sort of defect wasn't checked systematically, but donors' levels deeper than 0.1 eV were 0.4 eV from measured ones on average, and anion vacancies' 0.6 eV; formation energies were 0.5 eV off for Schottky and Frenkel pairs, nearly all in halides, and a like calculation of neutral oxygen vacancies was 0.8 eV off; those tests had no host whose gap r²SCAN closes."}, "notes": ["The remaining notes are on the crystal's structure and ground state.", "r²SCAN puts Cu's and Ag's filled d levels too high, so such a compound's gap is typically 0.8 to 1.5 eV too narrow, and can close."], "caution": "Some of these results are doubtful; see the notes after them.", "values": {"host_band_gap_eV": 0.73, "stable_charges": [0, -1], "transition_levels": [{"charges": "0/-1", "above_valence_band_eV": 0.12, "below_conduction_band_eV": 0.61, "kind": "shallow acceptor"}], "formation_energy_with_fermi_level_at_valence_band_top_eV": {"0": 1.11, "-1": 1.23}, "formation_energy_with_fermi_level_in_mid_gap_eV": 0.86, "growth_for_these_energies": {"chemical_potentials_from_elements_at_0_K_eV": {"Ag": -0.17}, "in_equilibrium_with": ["the phases into which the crystal would decompose, in its place", "solid AgAu₃ from the Materials Project", "solid In₂O₃ from the Materials Project", "solid AgAuO₂ from the Materials Project", "solid AgInO₂ from the Materials Project"]}}, "structure": {"cell": {"a": 3.301, "c": 12.506}, "sites": [["Ag", "1a", 0, 0, 0], ["Au", "1d", "1/3", "2/3", 0.5], ["In", "2i", "2/3", "1/3", 0.2519], ["O", "2g", 0, 0, 0.1667], ["O", "2h", "1/3", "2/3", 0.336]], "relaxed_in": "r²SCAN", "starting_structure": "a calculated one from the Open Quantum Materials Database"}, "ground_state": {"method": "r²SCAN", "program": "our DFT code", "energy_above_hull_meV_per_atom": 19, "magnetic_order": "none"}, "notes_on_the_results": {"notes": ["Charges from +1 to −1 were calculated, in a supercell of 72 atoms whose images lie 9.9 Å apart. There, at one mean-value k-point, away from Γ, VASP relaxed seven defect structures with PBEsol, and then, with r²SCAN, the best at each charge that the defect held. A relaxation stops, often at its first step in the second functional, once it is predicted to gain under 4 meV more in the first or 8 meV in the second, and that gain is counted. One that runs out of steps may have up to 50 meV left. The size correction (after Kumagai and Oba) uses a static permittivity of 7.4 to 8.8 by axis, from our DFT code's perturbation theory with r²SCAN. That functional gives this crystal next to no gap, so the permittivity is a rough one, from a coarse k-mesh that avoids the points of high symmetry, and with the response to a field in HSE06.", "Aligned by the mean electrostatic potential, HSE06's valence-band top lies 0.47 eV below r²SCAN's, and its conduction-band bottom 0.23 eV above r²SCAN's, whose gap is 0.03 eV with the supercell's settings. Since its bands meet or nearly do, r²SCAN's edges needn't be the same states as HSE06's, so whatever rests on them is rough. Spin–orbit coupling is left out, and may narrow that gap by up to a few tenths of an eV. Unless it is said below, a deep level stays put while those edges move, so its depth changes by that edge's shift.", "The level (0/−1) is shallow: no deeper state of its hole was found by a search that began in PBEsol, and a hydrogen-like model with a calculated band mass of 0.6 free-electron masses binds it by roughly 0.12 eV.", "At a charge of −1, its 2 nearest O (at first 2.08 Å away) move by under 0.05 Å on average.", "By these energies the crystal can't form from O₂ at 1000 K and 1 bar (−1.10 eV for O), so, of the growths that its competing phases allow, the one that needs the least of that gas is taken, whether or not it is the best. These energies put the crystal 19 meV per atom above its competing phases of other formulas, which is within the functional's error, so it is taken as level with them, which narrows the chemical potentials' range or fixes them.", "With so narrow a gap in r²SCAN the bands are far from parabolic, so the band mass is rough, and so is a shallow level's depth.", "The remaining notes are on the crystal's structure and ground state.", "Spin–orbit coupling takes the ground state's density of states at the Fermi level from 0.02 to 0.11 per eV per atom."]}, "run_times": {"this_property": ["Our DFT code, r²SCAN single point (8 atoms, 98 k-points): 6 s on 4 vCPUs (AMD EPYC).", "Our DFT code, HSE06 single point with band energies (8 atoms, 192 k-points, bands at 4 k-points): 58 s on 16 vCPUs (AMD EPYC).", "Our DFT code, HSE06 single point (8 atoms, 192 k-points): 23 s on 16 vCPUs (AMD EPYC).", "Our DFT code, r²SCAN single point with band energies (8 atoms, 243 k-points, bands at 4 k-points): 11 s on 4 vCPUs (AMD EPYC).", "Our DFT code, r²SCAN DFPT permittivity and Born charges with their ground state (8 atoms, 98 k-points): 4.7 min on 4 vCPUs (AMD EPYC).", "Our DFT code, HSE06 DFPT permittivity and Born charges with their ground state (8 atoms, 98 k-points): 16 min on 16 vCPUs (AMD EPYC).", "Our DFT code, r²SCAN DFPT Γ-point phonons with their ground state (8 atoms, 98 k-points): 22 min on 4 vCPUs (AMD EPYC).", "pydefect, finite-size charge corrections, 6 runs: 3 s each on 4 vCPUs (AMD EPYC), summing to 18 s.", "Its runs, timed or not, include those on the perfect crystal, and any on an element, but not those behind its hull of competing phases."]}}